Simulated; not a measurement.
{"formula": "La10C4I15", "space_group": "P-1", "property": "electric field gradients and quadrupole couplings", "method": {"name": "r²SCAN+rVV10", "program": "dft", "known_error": "In our tests on 74 crystals, 83 quadrupole couplings of various elements lay typically 10% from the measured ones, and within 25% four times in five, though small ones can be far off."}, "notes": ["The gradients are for atoms at rest. Vzz is the tensor's principal value of largest size. A coupling is the size of eQVzz/h, for the isotope's tabulated quadrupole moment Q (Stone, IAEA, INDC(NDS)-0833, 2021). A site's number counts its element's sites in the structure's order.", "Spin–orbit coupling is left out, which can move the gradients at and beside I. In our tests it moved some heavy elements' by next to nothing, and Bi's in Bi₂Se₃ by over half."], "caution": "Some of these results are doubtful; see the notes after them.", "structure": {"cell": {"a": 9.797, "b": 10.698, "c": 11.787, "alpha": 93.65, "beta": 114.47, "gamma": 109.3}, "sites": [["La", "2i", 0.2183, 0.612, 0.7389], ["La", "2i", 0.292, 0.9315, 0.9552], ["La", "2i", 0.3427, 0.249, 0.1665], ["La", "2i", 0.4013, 0.9613, 0.6551], ["La", "2i", 0.4702, 0.3143, 0.8938], ["C", "2i", 0.4522, 0.861, 0.8328], ["C", "2i", 0.4818, 0.7987, 0.937], ["I", "1a", 0, 0, 0], ["I", "2i", 0.0629, 0.3383, 0.2242], ["I", "2i", 0.1012, 0.688, 0.4607], ["I", "2i", 0.1421, 0.0533, 0.6998], ["I", "2i", 0.2009, 0.4049, 0.9363], ["I", "2i", 0.2795, 0.7626, 0.1797], ["I", "2i", 0.3559, 0.1306, 0.4152], ["I", "2i", 0.4024, 0.4644, 0.639]], "relaxed_in": "r²SCAN+rVV10", "starting_structure": "a calculated one from the Materials Project"}, "values": {"sites": {"La1": {"Vzz_1e21_V_per_m2": -7.11, "asymmetry": 0.21, "isotope": "139La", "quadrupole_coupling_size_MHz": 35.4, "highest_NQR_line_MHz": 7.56}, "La2": {"Vzz_1e21_V_per_m2": -2.6, "asymmetry": 0.55, "isotope": "139La", "quadrupole_coupling_size_MHz": 13.0, "highest_NQR_line_MHz": 2.69}, "La3": {"Vzz_1e21_V_per_m2": -8.22, "asymmetry": 0.19, "isotope": "139La", "quadrupole_coupling_size_MHz": 40.9, "highest_NQR_line_MHz": 8.74}, "La4": {"Vzz_1e21_V_per_m2": -10.4, "asymmetry": 0.34, "isotope": "139La", "quadrupole_coupling_size_MHz": 51.9, "highest_NQR_line_MHz": 11.0}, "La5": {"Vzz_1e21_V_per_m2": -12.9, "asymmetry": 0.32, "isotope": "139La", "quadrupole_coupling_size_MHz": 64.3, "highest_NQR_line_MHz": 13.6}, "C1": {"Vzz_1e21_V_per_m2": -2.69, "asymmetry": 0.11}, "C2": {"Vzz_1e21_V_per_m2": -2.71, "asymmetry": 0.16}, "I1": {"Vzz_1e21_V_per_m2": 17.0, "asymmetry": 0.95, "Vzz_axis": "at 34° to its shortest bond (to La)", "isotope": "127I", "quadrupole_coupling_size_MHz": 283, "highest_NQR_line_MHz": 75.5}, "I2": {"Vzz_1e21_V_per_m2": 15.8, "asymmetry": 0.94, "Vzz_axis": "along a", "isotope": "127I", "quadrupole_coupling_size_MHz": 263, "highest_NQR_line_MHz": 70.4}, "I3": {"Vzz_1e21_V_per_m2": -15.4, "asymmetry": 0.78, "Vzz_axis": "at 90° to its shortest bond (to La)", "isotope": "127I", "quadrupole_coupling_size_MHz": 257, "highest_NQR_line_MHz": 70.5}, "I4": {"Vzz_1e21_V_per_m2": 3.05, "asymmetry": 0.6, "Vzz_axis": "at 52° to its shortest bond (to La)", "isotope": "127I", "quadrupole_coupling_size_MHz": 50.7, "highest_NQR_line_MHz": 14.3}, "I5": {"Vzz_1e21_V_per_m2": 11.2, "asymmetry": 0.36, "Vzz_axis": "towards a neighbouring La", "isotope": "127I", "quadrupole_coupling_size_MHz": 187, "highest_NQR_line_MHz": 54.8}, "I6": {"Vzz_1e21_V_per_m2": 3.43, "asymmetry": 0.54, "Vzz_axis": "at 37° to its shortest bond (to La)", "isotope": "127I", "quadrupole_coupling_size_MHz": 57.1, "highest_NQR_line_MHz": 16.3}, "I7": {"Vzz_1e21_V_per_m2": 14.3, "asymmetry": 0.96, "Vzz_axis": "towards a neighbouring La", "isotope": "127I", "quadrupole_coupling_size_MHz": 238, "highest_NQR_line_MHz": 63.5}, "I8": {"Vzz_1e21_V_per_m2": 6.08, "asymmetry": 0.45, "Vzz_axis": "at 37° to its shortest bond (to La)", "isotope": "127I", "quadrupole_coupling_size_MHz": 101, "highest_NQR_line_MHz": 29.3}}}, "ground_state": {"method": "r²SCAN+rVV10", "program": "dft", "energy_above_hull_meV_per_atom": 0, "magnetic_order": "none"}, "notes_on_the_results": {"notes": ["By Löwdin's projections, I1's p orbital along the axis of Vzz holds 1.65 electrons, and the two across it 1.80 each on average; I2's p orbital along the axis of Vzz holds 1.68 electrons, and the two across it 1.83 each on average; I3's p orbital along the axis of Vzz holds 1.87 electrons, and the two across it 1.73 each on average. These counts move charge from anions to cations, so they compare only between sites with like neighbours, and to about 0.03 electron. In our tests an imbalance of under 0.2 electron followed the gradient poorly.", "At La1, La2, La3, La4, La5, C1 and C2, a coarser mesh of k-points may change the gradient by up to a quarter, or by 0.04 × 10²¹ V/m² where it is small.", "Where the asymmetry is near 1, Vzz's sign and axis say little."]}, "run_times": {"this_property": ["r²SCAN+rVV10 single point with electric field gradients, 2 runs (29 atoms): 69 s (60 k-points) and 1.8 min (120 k-points) on 16 vCPUs (AMD EPYC).", "r²SCAN+rVV10 single point (29 atoms, 100 k-points): 3.0 min on 16 vCPUs (AMD EPYC).", "Together these used 95 vCPU-minutes."]}}